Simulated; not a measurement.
{"formula": "Sc5GeS4", "space_group": "I4/m", "property": "electric field gradients and quadrupole couplings", "method": {"name": "r²SCAN", "program": "dft", "known_error": "In our tests on 74 crystals, 83 quadrupole couplings of various elements lay typically 10% from the measured ones, and within 25% four times in five, though small ones can be far off."}, "notes": ["The gradients are for atoms at rest. Vzz is the tensor's principal value of largest size. A coupling is the size of eQVzz/h, for the isotope's tabulated quadrupole moment Q (Stone, IAEA, INDC(NDS)-0833, 2021). A site's number counts its element's sites in the structure's order."], "caution": "Some of these results are doubtful; see the notes after them.", "values": {"sites": {"Sc1": {"Vzz_1e21_V_per_m2": -4.17, "asymmetry": 0.0, "Vzz_axis": "along c (towards a neighbouring Ge)", "isotope": "45Sc", "quadrupole_coupling_size_MHz": 22.2, "highest_NQR_line_MHz": 4.75}, "Sc2": {"Vzz_1e21_V_per_m2": -2.07, "asymmetry": 0.02, "Vzz_axis": "at right angles to c (along its bonds to Ge and S)", "isotope": "45Sc", "quadrupole_coupling_size_MHz": 11.0, "highest_NQR_line_MHz": 2.36}, "Ge": {"Vzz_1e21_V_per_m2": 1.48, "asymmetry": 0.0, "isotope": "73Ge", "quadrupole_coupling_size_MHz": 7.03, "highest_NQR_line_MHz": 1.17}, "S": {"Vzz_1e21_V_per_m2": 0.42, "asymmetry": 0.83, "isotope": "33S", "quadrupole_coupling_size_MHz": 0.705, "highest_NQR_line_MHz": 0.391}}}, "structure": {"cell": {"a": 8.351, "c": 5.269}, "sites": [["Sc", "2a", 0, 0, 0], ["Sc", "8h", 0.2007, 0.4003, 0], ["Ge", "2b", 0, 0, 0.5], ["S", "8h", 0.0998, 0.6986, 0]], "relaxed_in": "r²SCAN", "starting_structure": "a calculated one from the Alexandria database"}, "ground_state": {"method": "r²SCAN", "program": "dft", "energy_above_hull_meV_per_atom": 5, "magnetic_order": "none"}, "notes_on_the_results": {"notes": ["At Ge and S, a coarser mesh of k-points may change the gradient by up to a quarter, or by 0.04 × 10²¹ V/m² where it is small.", "Where the asymmetry is near 1, Vzz's sign and axis say little."]}, "run_times": {"this_property": ["r²SCAN single point with electric field gradients, 2 runs (10 atoms): 6 s (1,215 k-points) and 16 s (2,592 k-points) on 16 vCPUs (AMD EPYC)."]}}